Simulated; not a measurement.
{"formula": "Sc11Nb3O24", "space_group": "P1", "property": "point defect", "of": {"defect": "O vacancy", "site": ["O", "1a", 0.3054, 0.7625, 0.1238]}, "method": {"name": "HSE06 supercell at one k-point, with the atoms held where r²SCAN left them after a search in PBEsol, and corrected for its size", "program": "VASP 6.6.1, with our DFT code for the band gap and the permittivities, and pydefect 0.10.1 for the correction", "known_error": "Seven anion vacancies' levels were 0.5 eV from measured ones on average."}, "notes": ["In such a compound of Nb, HSE06's gap may be too wide as well as too narrow, and the levels' depths err with it.", "The remaining notes are on the crystal's structure and ground state.", "In a wide-gap oxide of Ti, V, Nb, Ta, Mo or W, the gap in r²SCAN is typically 0 to 15% below the measured edge of absorption, by our tests."], "caution": "Some of these results are doubtful; see the notes after them.", "structure": {"cell": {"a": 6.071, "b": 6.115, "c": 23.563, "alpha": 92.93, "beta": 92.93, "gamma": 99.26}, "sites": [["Sc", "1a", 0, 0, 0], ["Sc", "1a", 0.0055, 0.8263, 0.1546], ["Sc", "1a", 0.0232, 0.6618, 0.3032], ["Sc", "1a", 0.0427, 0.3941, 0.5692], ["Sc", "1a", 0.0479, 0.1536, 0.8674], ["Sc", "1a", 0.2276, 0.7498, 0.687], ["Sc", "1a", 0.234, 0.5146, 0.9823], ["Sc", "1a", 0.2733, 0.8998, 0.5533], ["Sc", "1a", 0.2733, 0.4138, 0.1175], ["Sc", "1a", 0.3013, 0.6387, 0.8267], ["Sc", "1a", 0.477, 0.0064, 0.9364], ["Sc", "1a", 0.4869, 0.7766, 0.2312], ["Sc", "1a", 0.5118, 0.5088, 0.4986], ["Sc", "1a", 0.5145, 0.1569, 0.8043], ["Sc", "1a", 0.5517, 0.6571, 0.3664], ["Sc", "1a", 0.7315, 0.2608, 0.1857], ["Sc", "1a", 0.7381, 0.0229, 0.4815], ["Sc", "1a", 0.7719, 0.4114, 0.0548], ["Sc", "1a", 0.8048, 0.1451, 0.326], ["Sc", "1a", 0.8108, 0.91, 0.6149], ["Sc", "1a", 0.9805, 0.5099, 0.4354], ["Sc", "1a", 0.9827, 0.2716, 0.7312], ["Nb", "1a", 0.2561, 0.2452, 0.2491], ["Nb", "1a", 0.2724, 0.0849, 0.404], ["Nb", "1a", 0.5113, 0.3189, 0.6517], ["Nb", "1a", 0.5437, 0.8928, 0.0755], ["Nb", "1a", 0.7535, 0.7491, 0.7492], ["Nb", "1a", 0.7675, 0.5817, 0.9041], ["O", "1a", 0.0245, 0.6197, 0.7584], ["O", "1a", 0.0499, 0.5076, 0.8791], ["O", "1a", 0.0536, 0.7042, 0.608], ["O", "1a", 0.0845, 0.3039, 0.0453], ["O", "1a", 0.1282, 0.1694, 0.172], ["O", "1a", 0.1532, 0.1177, 0.3217], ["O", "1a", 0.1628, 0.7614, 0.3865], ["O", "1a", 0.1593, 0.8335, 0.2342], ["O", "1a", 0.1938, 0.6028, 0.5061], ["O", "1a", 0.2252, 0.2024, 0.946], ["O", "1a", 0.2327, 0.407, 0.6796], ["O", "1a", 0.2357, 0.3003, 0.7982], ["O", "1a", 0.2945, 0.865, 0.0103], ["O", "1a", 0.2966, 0.9541, 0.8564], ["O", "1a", 0.3054, 0.7625, 0.1238], ["O", "1a", 0.3386, 0.536, 0.2941], ["O", "1a", 0.3734, 0.4078, 0.4135], ["O", "1a", 0.388, 0.0683, 0.4811], ["O", "1a", 0.4028, 0.0089, 0.6422], ["O", "1a", 0.4027, 0.3687, 0.5769], ["O", "1a", 0.4438, 0.8414, 0.7572], ["O", "1a", 0.4663, 0.6496, 0.9218], ["O", "1a", 0.4731, 0.4564, 0.1962], ["O", "1a", 0.4883, 0.555, 0.0481], ["O", "1a", 0.5304, 0.1952, 0.1043], ["O", "1a", 0.5327, 0.1291, 0.2585], ["O", "1a", 0.5559, 0.0115, 0.3788], ["O", "1a", 0.5919, 0.8156, 0.5481], ["O", "1a", 0.6299, 0.6677, 0.6707], ["O", "1a", 0.6456, 0.3273, 0.7331], ["O", "1a", 0.6525, 0.6142, 0.822], ["O", "1a", 0.6539, 0.2591, 0.8876], ["O", "1a", 0.6823, 0.0989, 0.0081], ["O", "1a", 0.6976, 0.9175, 0.1693], ["O", "1a", 0.7291, 0.71, 0.446], ["O", "1a", 0.7413, 0.8057, 0.296], ["O", "1a", 0.791, 0.3635, 0.505], ["O", "1a", 0.8019, 0.4606, 0.3561], ["O", "1a", 0.8102, 0.2613, 0.632], ["O", "1a", 0.8316, 0.0376, 0.7946], ["O", "1a", 0.852, 0.8461, 0.0719], ["O", "1a", 0.8632, 0.9067, 0.9145], ["O", "1a", 0.8897, 0.568, 0.9808], ["O", "1a", 0.9134, 0.488, 0.1365], ["O", "1a", 0.9455, 0.3479, 0.2563], ["O", "1a", 0.9725, 0.1528, 0.421], ["O", "1a", 0.9734, 0.9499, 0.6994], ["O", "1a", 0.998, 0.0534, 0.5482]], "relaxed_in": "r²SCAN", "starting_structure": "a calculated one from the Materials Project"}, "values": {"host_band_gap_eV": 4.52, "stable_charges": [2, 1, 0], "further_charges_may_be_stable": true, "transition_levels": [{"charges": "+2/+1", "above_valence_band_eV": 3.62, "below_conduction_band_eV": 0.91}, {"charges": "+1/0", "above_valence_band_eV": 4.14, "below_conduction_band_eV": 0.38}]}, "ground_state": {"method": "r²SCAN", "program": "our DFT code", "energy_above_hull_meV_per_atom": 12, "magnetic_order": "none"}, "notes_on_the_results": {"notes": ["Charges from +2 to 0 were calculated, in a supercell of 228 atoms whose images lie 9.3 Å apart. There, at one mean-value k-point, away from Γ, VASP relaxed eight defect structures with PBEsol, and then, with r²SCAN, the best at each charge that the defect held. A relaxation stops, often at its first step in the second functional, once it is predicted to gain under 4 meV more in the first or 8 meV in the second, and that gain is counted. One that runs out of steps may have up to 50 meV left. The size correction (after Kumagai and Oba) uses a static permittivity of 24 to 32 by axis. Of three sites it is on the one that is lowest at a charge of +2, by 0.11 and 0.38 eV in PBEsol. Its other charges were started only there, and on another site its levels may differ. Of the 48 sites that O has, only three were calculated.", "VASP then ran HSE06 on three of the defect's structures and on the perfect cell, with the atoms held. Those are the states that were stable in r²SCAN or might become so, and the hybrid hasn't tested any other charge. The valence-band top is the perfect cell's highest level, moved by r²SCAN's step from its k-point to the true top, and the gap of 4.5 eV is HSE06's by our DFT code.", "As the Fermi level rises through the gap, the defect's charge goes from +2 to +1, then 0. (+2/+1) lies 3.62 eV above the valence-band top and 0.91 eV below the conduction-band bottom. (+1/0) lies 4.14 eV above the valence-band top and 0.38 eV below the conduction-band bottom. No negative state was found to be stable in the gap.", "Counting from the valence-band top, the study from r²SCAN's energies, in the same gap, has (+2/+1) at 3.51 eV; (+1/0) at 4.03 eV.", "At a charge of +2, its nearest Nb (at first 1.98 Å away) moves about 0.25 Å outwards, and its 2 nearest Sc (at first 2.08 to 2.11 Å away) move about 0.2 Å outwards. At a charge of +1, with one unpaired electron and 77% of the atoms' spin on one Nb, its nearest Nb (at first 1.98 Å away) moves about 0.1 Å outwards, and its 2 nearest Sc (at first 2.08 to 2.11 Å away) move about 0.1 Å outwards. At a charge of 0, its nearest Nb (at first 1.98 Å away) moves by under 0.05 Å on average, and its 2 nearest Sc (at first 2.08 to 2.11 Å away) move by under 0.05 Å on average.", "At a charge of +1, HSE06 leaves a force of 0.8 eV/Å, net of any in the perfect cell, on an atom, so that state might gain up to some tenths of an eV by relaxing.", "No run was made at a negative charge, since the search stops where PBEsol shows no level of the defect's own for more electrons, so such a state isn't ruled out.", "Another form of this crystal is 4 meV per atom lower, so this one may be unstable to a distortion that this supercell can't hold."]}, "run_times": {"this_property": ["Our DFT code, r²SCAN single point (76 atoms, 16 k-points): 23 s on 16 vCPUs (AMD EPYC).", "Our DFT code, HSE06 single point with band energies (76 atoms, 9 k-points, bands at 4 k-points): 12 min on 32 vCPUs (AMD EPYC).", "Our DFT code, r²SCAN single point with band energies (76 atoms, 30 k-points, bands at 4 k-points): 50 s on 16 vCPUs (AMD EPYC).", "Our DFT code, r²SCAN DFPT Γ-point phonons, permittivity and Born charges with their ground state (76 atoms, 16 k-points, further k-points of its own for the field's response): 90 min on 16 vCPUs (AMD EPYC).", "pydefect, finite-size charge corrections, 10 runs: 3 to 8 s each on 4 vCPUs, summing to 43 s.", "Its runs, timed or not, include those on the perfect crystal, and the semilocal search for the defect's structures."]}}